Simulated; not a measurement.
{"material": "amorphous SiO₂/largely crystalline HfO₂ with an oxide layer of Be, at 10.9×10¹⁴ cations/cm²", "family": "thinner and thicker dipole layers between amorphous silica and largely crystalline hafnia", "design": {"dopant": "Be", "codopant": null, "share": 50, "cations": 12}, "added_cations_1e14_per_cm2": {"Be": 10.88}, "method": "Learned potentials made this structure. NEP89 quenched the two films, and PET-MAD relaxed them, and then, with every mass set to 25 u, melted the middle of the stack at 5000 K, held it at 3200 K for 4.5 ps, cooled it to 1400 K in 9 ps and then to 100 K, and relaxed it. r²SCAN at 500 eV (PAW, Γ point, dipole correction) then relaxed it for up to 12 steps, towards 0.12 eV/Å. Atoms tagged 0 stayed where the potentials put them, and those tagged 2 moved as one body. The undoped stacks' and crystalline oxides' values were calculated beforehand in the DFT code, with the same PAW files. A threshold shift is the vacuum step of a blank, which is the same stack with a layer of HfO₂, less this stack's. The blank's layer has as many cations as this one. What HSE06 adds to the blank is taken from a blank with eight. No cell was tested for whether bonds still join the silica to the hafnia.", "check_against_measurements": "At this dose the method failed its check. With La, Al and Y, mean shifts from the blank were 0.37 V off, where predicting no shift gives 0.29, though the three came out in the measured order. From the stack with no layer, which wasn't the check's zero, they were 0.20 V off. The measured values were interpolated or scaled from other doses, and the other elements and quantities are unchecked at this one. No measured shift was compared for Be.", "limits": "There is no silicon channel, gate metal or fixed charge, and the layer was put at the interface by hand. The potentials have no explicit long-range electrostatics. PET-MAD's energies favour large dipoles more than r²SCAN's do, so it probably exaggerates differences between layers. The slab's free faces can set its gap. The melt's height is fixed by an assumed volume for each oxide, which the added thickness mostly repeats.", "note": "This is one small glass. Its step scatters from glass to glass by 0.6 to 1.2 V, depending on the layer, so only the mean of many is a prediction. A state's shares are as the DFT code divides it among the atoms, and another division would give other shares.", "zero_of_the_shifts": "The blank only adds HfO₂ to HfO₂, which should shift nothing, yet its vacuum step lies 0.41 ± 0.05 V from that of the stack with no layer, for an unknown cause. So the zero of these shifts is unsure by about that much, and those from the blank were mostly more negative than the measured ones. This layer's mean shift is negative from the blank and positive from the stack with no layer, so the calculation doesn't show which way it moves a threshold.", "threshold_shift_of_all_cells_V": {"mean": -0.054, "standard_error": 0.084, "cells": 128, "mean_from_the_stack_with_no_layer": 0.356}, "r2SCAN": {"vacuum_step_hafnia_less_silica_eV": -0.695, "slab_gap_eV": 3.78, "highest_filled_state_shares": {"Si": 0.0, "O": 0.89, "Hf": 0.01, "Be": 0.1}, "lowest_empty_state_shares": {"Si": 0.0, "O": 0.39, "Hf": 0.61, "Be": 0.0}, "threshold_shift_V": -0.963, "largest_force_left_eV_per_angstrom": 0.079, "dopants": {"Be": {"effective_coordination_number": 2.93, "oxygen_bond_angstrom": 1.546, "share_of_its_oxygens_on_Si": 0.18, "share_of_its_oxygens_on_Hf": 0.73}}, "Si_O_Si_bridges": 45, "oxygens_on_one_Si": 6, "O_O_bonds": 0}, "structure_from_the_learned_potentials": {"cell_angstrom": [10.5, 10.5, 28.0], "elements": "Si O Si Si Si O O O O Si O O Si O O O O O Si O O Si O O Si Si O Si O Si O O O O Si O O Si O Si O O O Si Si O Si Si Si O Si O O O Si O O O O O O O O Si O O O O O Si O O Hf O Hf O O O O O O Hf O O O Hf Hf O Hf O O Hf Hf Hf O O Hf O Hf O O Hf Hf Hf O Hf O O O Hf O O Hf Hf Hf O O O O O O Hf O O Hf O O O O O O O O O O Hf O O Hf Hf O O O O O Be Be O Be Be O Be O Be O Be O Be Be Be O O O Be Be O O O", "tags": "000010011100010000011100110110011101101110000110110000111001101111001000221212122212212122222111211121122122221122122121122111222221111112111111111111111111111111111111", "positions_angstrom": [[8.664, 9.329, 6.163], [10.185, 8.838, 6.102], [7.684, 6.596, 6.016], [7.259, 2.282, 8.442], [8.847, 8.626, 11.176], [2.057, 10.131, 6.084], [5.978, 1.662, 7.648], [2.414, 5.663, 11.059], [4.22, 7.304, 11.811], [2.814, 2.389, 8.971], [9.453, 3.037, 5.169], [3.985, 9.291, 7.559], [4.941, 5.082, 6.189], [10.156, 0.039, 9.159], [10.035, 4.465, 7.418], [1.264, 8.725, 8.148], [8.048, 9.364, 7.683], [1.68, 3.224, 8.215], [7.469, 8.053, 8.483], [3.506, 9.84, 12.431], [3.532, 7.308, 9.304], [1.942, 10.032, 12.167], [6.226, 5.941, 5.673], [8.746, 0.332, 5.553], [5.254, 4.349, 9.095], [3.769, 6.356, 10.608], [8.416, 2.32, 7.327], [9.262, 0.875, 10.208], [4.203, 3.143, 9.174], [5.539, 1.998, 6.103], [4.389, 0.881, 5.832], [10.412, 5.863, 12.228], [10.238, 8.266, 10.418], [7.859, 1.424, 9.669], [3.386, 0.126, 6.874], [2.29, 2.011, 10.423], [0.358, 4.863, 9.828], [2.026, 5.938, 6.037], [8.815, 10.32, 11.438], [4.606, 8.851, 11.794], [6.752, 3.712, 9.042], [6.88, 1.986, 5.18], [7.811, 8.13, 5.415], [4.512, 8.522, 8.861], [0.859, 4.606, 8.332], [10.172, 1.995, 10.891], [1.16, 2.203, 11.536], [1.22, 8.806, 6.526], [0.939, 5.08, 11.333], [4.985, 5.307, 10.36], [9.922, 4.499, 5.789], [8.8, 5.603, 5.394], [1.813, 5.718, 7.638], [5.887, 7.891, 8.342], [8.591, 8.025, 14.257], [1.181, 3.671, 12.136], [5.781, 8.98, 12.904], [4.932, 5.23, 7.793], [3.539, 5.602, 5.571], [1.777, 9.778, 10.561], [1.608, 1.092, 12.626], [0.9, 5.006, 5.273], [4.857, 9.345, 10.248], [0.648, 9.281, 9.523], [7.751, 8.192, 10.07], [8.473, 8.11, 12.62], [4.967, 3.49, 5.879], [1.839, 7.519, 5.784], [0.953, 9.266, 13.132], [8.409, 1.913, 5.756], [7.998, 6.759, 7.631], [3.024, 1.074, 8.117], [6.205, 5.288, 21.305], [7.317, 3.538, 21.014], [4.811, 10.401, 18.653], [10.038, 0.035, 20.817], [0.379, 1.94, 15.577], [7.647, 1.789, 22.828], [8.842, 7.174, 16.875], [4.838, 1.785, 22.78], [10.037, 3.531, 20.813], [3.541, 0.035, 22.403], [6.308, 6.851, 17.503], [2.069, 0.034, 21.011], [7.318, 0.04, 21.015], [0.428, 10.494, 14.72], [0.953, 1.785, 21.294], [6.003, 5.072, 19.149], [0.955, 8.785, 21.296], [2.396, 8.786, 22.826], [2.396, 1.788, 22.82], [8.793, 3.535, 22.401], [0.955, 5.284, 21.295], [9.853, 3.631, 18.756], [0.603, 1.828, 18.981], [5.634, 9.817, 16.976], [6.206, 8.789, 21.303], [8.66, 5.333, 18.618], [9.9, 7.13, 18.666], [8.638, 2.112, 18.269], [4.789, 0.038, 20.82], [4.705, 7.079, 18.675], [2.039, 5.433, 17.497], [8.792, 0.037, 22.403], [7.649, 5.286, 22.831], [2.106, 8.924, 17.512], [10.09, 1.786, 22.773], [4.839, 5.287, 22.779], [2.067, 7.035, 21.013], [6.202, 1.788, 21.304], [2.984, 0.382, 17.956], [2.658, 3.348, 17.876], [3.541, 7.034, 22.405], [3.539, 3.535, 22.404], [9.719, 0.059, 18.6], [10.036, 7.034, 20.813], [4.839, 8.785, 22.776], [3.506, 8.715, 18.951], [2.396, 5.285, 22.825], [2.374, 10.302, 15.486], [5.527, 1.807, 19.076], [8.795, 7.036, 22.404], [7.649, 8.792, 22.83], [3.489, 5.456, 18.903], [4.544, 3.617, 18.731], [3.368, 7.204, 16.967], [4.788, 7.036, 20.82], [10.091, 5.283, 22.77], [4.788, 3.535, 20.821], [2.068, 3.537, 21.008], [10.091, 8.78, 22.772], [7.145, 8.213, 14.988], [0.748, 8.874, 19.14], [6.062, 8.772, 19.217], [3.167, 2.204, 15.595], [7.263, 8.65, 17.273], [0.716, 5.319, 19.224], [7.317, 7.039, 21.02], [1.78, 1.693, 17.027], [9.123, 5.318, 16.089], [0.488, 10.308, 17.048], [8.697, 8.757, 18.871], [5.041, 3.648, 16.777], [0.906, 7.151, 17.265], [5.006, 0.649, 14.542], [9.738, 5.365, 13.46], [8.492, 0.658, 12.974], [9.578, 4.109, 14.38], [5.836, 10.395, 13.511], [3.815, 6.428, 15.593], [7.124, 0.71, 13.535], [7.861, 1.449, 17.089], [7.04, 2.08, 15.956], [6.472, 3.443, 16.344], [7.394, 4.611, 16.6], [9.997, 2.608, 14.483], [4.716, 7.039, 14.635], [5.768, 7.941, 14.254], [7.076, 5.497, 18.01], [3.598, 0.79, 15.115], [0.162, 4.324, 16.978], [8.264, 10.486, 17.145], [9.131, 6.487, 14.39], [6.413, 1.268, 14.838], [3.676, 3.605, 15.979], [9.51, 9.159, 14.892], [9.661, 1.324, 13.623], [3.038, 5.026, 15.757]]}, "structure_after_r2SCAN": {"cell_angstrom": [10.5, 10.5, 28.0], "elements": "Si O Si Si Si O O O O Si O O Si O O O O O Si O O Si O O Si Si O Si O Si O O O O Si O O Si O Si O O O Si Si O Si Si Si O Si O O O Si O O O O O O O O Si O O O O O Si O O Hf O Hf O O O O O O Hf O O O Hf Hf O Hf O O Hf Hf Hf O O Hf O Hf O O Hf Hf Hf O Hf O O O Hf O O Hf Hf Hf O O O O O O Hf O O Hf O O O O O O O O O O Hf O O Hf Hf O O O O O Be Be O Be Be O Be O Be O Be O Be Be Be O O O Be Be O O O", "tags": "000010011100010000011100110110011101101110000110110000111001101111001000221212122212212122222111211121122122221122122121122111222221111112111111111111111111111111111111", "positions_angstrom": [[8.664, 9.329, 6.163], [10.185, 8.838, 6.102], [7.684, 6.596, 6.016], [7.259, 2.282, 8.442], [8.878, 8.639, 11.176], [2.057, 10.131, 6.084], [5.978, 1.662, 7.648], [2.429, 5.705, 11.097], [4.28, 7.336, 11.807], [2.818, 2.392, 8.969], [9.453, 3.037, 5.169], [3.985, 9.291, 7.559], [4.941, 5.082, 6.189], [10.174, 0.055, 9.151], [10.035, 4.465, 7.418], [1.264, 8.725, 8.148], [8.048, 9.364, 7.683], [1.68, 3.224, 8.215], [7.469, 8.053, 8.483], [3.554, 9.864, 12.418], [3.535, 7.314, 9.318], [1.986, 10.047, 12.171], [6.226, 5.941, 5.673], [8.746, 0.332, 5.553], [5.254, 4.354, 9.098], [3.789, 6.376, 10.632], [8.416, 2.32, 7.327], [9.289, 0.891, 10.212], [4.207, 3.146, 9.158], [5.539, 1.998, 6.103], [4.389, 0.881, 5.832], [10.408, 5.864, 12.222], [10.261, 8.27, 10.405], [7.88, 1.432, 9.668], [3.386, 0.126, 6.874], [2.307, 2.023, 10.422], [0.393, 4.876, 9.834], [2.026, 5.938, 6.037], [8.87, 10.333, 11.441], [4.66, 8.885, 11.79], [6.753, 3.713, 9.035], [6.88, 1.986, 5.18], [7.811, 8.13, 5.415], [4.512, 8.522, 8.861], [0.859, 4.606, 8.332], [10.201, 2.014, 10.889], [1.188, 2.216, 11.545], [1.22, 8.806, 6.526], [0.96, 5.095, 11.347], [4.989, 5.31, 10.365], [9.922, 4.499, 5.789], [8.8, 5.603, 5.394], [1.813, 5.718, 7.638], [5.887, 7.891, 8.342], [8.679, 8.064, 14.268], [1.226, 3.686, 12.139], [5.851, 9.034, 12.878], [4.932, 5.23, 7.793], [3.539, 5.602, 5.571], [1.796, 9.795, 10.562], [1.668, 1.11, 12.621], [0.9, 5.006, 5.273], [4.875, 9.364, 10.229], [0.666, 9.299, 9.526], [7.776, 8.204, 10.067], [8.536, 8.128, 12.627], [4.967, 3.49, 5.879], [1.839, 7.519, 5.784], [1.014, 9.284, 13.149], [8.409, 1.913, 5.756], [7.998, 6.759, 7.631], [3.024, 1.074, 8.117], [6.352, 5.372, 21.325], [7.463, 3.622, 21.035], [4.962, 10.487, 18.669], [10.185, 0.12, 20.837], [0.49, 1.988, 15.605], [7.794, 1.873, 22.849], [9.009, 7.249, 16.885], [4.985, 1.87, 22.801], [10.184, 3.615, 20.833], [3.687, 0.119, 22.424], [6.477, 6.929, 17.526], [2.215, 0.119, 21.032], [7.465, 0.124, 21.035], [0.537, 10.538, 14.764], [1.1, 1.869, 21.314], [6.152, 5.153, 19.162], [1.102, 8.869, 21.317], [2.543, 8.87, 22.846], [2.542, 1.872, 22.84], [8.939, 3.62, 22.422], [1.102, 5.368, 21.315], [10.0, 3.707, 18.783], [0.75, 1.9, 18.98], [5.818, 9.933, 16.998], [6.352, 8.874, 21.323], [8.809, 5.413, 18.627], [10.056, 7.208, 18.686], [8.776, 2.211, 18.273], [4.936, 0.122, 20.841], [4.868, 7.152, 18.694], [2.193, 5.496, 17.526], [8.939, 0.122, 22.424], [7.796, 5.371, 22.851], [2.276, 8.981, 17.544], [10.237, 1.87, 22.793], [4.986, 5.371, 22.8], [2.214, 7.119, 21.033], [6.349, 1.873, 21.324], [3.15, 0.447, 17.915], [2.815, 3.41, 17.906], [3.688, 7.119, 22.425], [3.685, 3.619, 22.424], [9.891, 0.13, 18.617], [10.182, 7.118, 20.833], [4.986, 8.869, 22.796], [3.665, 8.796, 18.977], [2.542, 5.369, 22.846], [2.496, 10.393, 15.433], [5.676, 1.887, 19.1], [8.942, 7.12, 22.425], [7.796, 8.876, 22.85], [3.642, 5.533, 18.922], [4.696, 3.693, 18.756], [3.548, 7.281, 16.982], [4.934, 7.12, 20.84], [10.237, 5.368, 22.79], [4.934, 3.62, 20.841], [2.214, 3.621, 21.028], [10.238, 8.865, 22.793], [7.234, 8.269, 14.982], [0.904, 8.959, 19.156], [6.217, 8.859, 19.224], [3.299, 2.294, 15.594], [7.428, 8.736, 17.308], [0.864, 5.394, 19.243], [7.464, 7.123, 21.04], [1.926, 1.772, 17.034], [9.264, 5.373, 16.121], [0.65, 10.354, 17.054], [8.858, 8.835, 18.892], [5.198, 3.704, 16.798], [1.074, 7.218, 17.299], [5.121, 0.705, 14.546], [9.78, 5.389, 13.49], [8.612, 0.666, 13.018], [9.679, 4.14, 14.412], [5.936, 10.435, 13.52], [3.955, 6.493, 15.609], [7.243, 0.708, 13.562], [8.036, 1.522, 17.088], [7.189, 2.131, 15.953], [6.625, 3.492, 16.359], [7.54, 4.665, 16.636], [10.095, 2.64, 14.517], [4.818, 7.077, 14.601], [5.874, 7.979, 14.247], [7.229, 5.567, 18.031], [3.71, 0.878, 15.101], [0.316, 4.394, 16.998], [8.453, 10.562, 17.152], [9.201, 6.524, 14.407], [6.543, 1.278, 14.869], [3.836, 3.676, 16.005], [9.601, 9.2, 14.886], [9.767, 1.365, 13.639], [3.199, 5.09, 15.785]]}, "run_times": ["melt and quench of 2 cells with the learned potential PET-MAD, 64 runs (168 atoms): 2,757 to 4,748 s each on 4 vCPUs (AMD EPYC, Intel Xeon).", "r²SCAN relaxation, 128 runs (168 atoms): 110 to 756 s each on 16 vCPUs (AMD EPYC, Intel Xeon).", "HSE06 single point, 4 runs (168 atoms): 396 to 638 s each on 16 vCPUs (AMD EPYC, Intel Xeon)."]}